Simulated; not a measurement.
{"formula": "Ag5F7", "space_group": "P-1", "property": "electric field gradients and quadrupole couplings", "method": {"name": "r²SCAN", "program": "dft", "known_error": "In our tests on 74 crystals, none a known magnet or with a U, 83 quadrupole couplings lay typically 10% from the measured ones, but small ones can be far off, and in four salts with nearly degenerate d orbitals Fe's Mössbauer splittings were mostly 1.6 to 3 times too large."}, "notes": ["The gradients are for atoms at rest. Vzz is the tensor's principal value of largest size. A site's number counts its element's sites in the structure's order.", "The gradients are those of the magnetic state, whose order, uneven filling of the orbitals or slight distortion can give a site a gradient or an asymmetry that the structure's symmetry forbids. Where it makes a site's atoms differ, the largest is given.", "The remaining notes are on the crystal's structure and ground state.", "r²SCAN can choose the wrong magnetic order, or give one to a crystal that really has none."], "caution": "Some of these results are doubtful; see the notes after them.", "values": {"sites": {"Ag1": {"Vzz_1e21_V_per_m2": -9.01, "asymmetry": 0.3, "Vzz_axis": "at 89° to its shortest bond (to F)"}, "Ag2": {"Vzz_1e21_V_per_m2": 5.15, "asymmetry": 0.56, "Vzz_axis": "towards a neighbouring F"}, "Ag3": {"Vzz_1e21_V_per_m2": -2.63, "asymmetry": 0.66, "Vzz_axis": "towards a neighbouring F"}, "F1": {"Vzz_1e21_V_per_m2": 13.9, "asymmetry": 0.29}, "F2": {"Vzz_1e21_V_per_m2": 8.58, "asymmetry": 0.64}, "F3": {"Vzz_1e21_V_per_m2": -4.16, "asymmetry": 0.82}, "F4": {"Vzz_1e21_V_per_m2": 10.2, "asymmetry": 0.2}}}, "structure": {"cell": {"a": 3.348, "b": 5.68, "c": 9.579, "alpha": 104.77, "beta": 92.27, "gamma": 100.23}, "sites": [["Ag", "1a", 0, 0, 0], ["Ag", "2i", 0.14, 0.2248, 0.417], ["Ag", "2i", 0.3426, 0.5983, 0.1935], ["F", "1f", 0.5, 0, 0.5], ["F", "2i", -0.0376, 0.9387, 0.2097], ["F", "2i", 0.209, 0.4997, 0.6362], ["F", "2i", 0.2943, 0.6917, 0.9497]], "relaxed_in": "r²SCAN", "starting_structure": "a calculated one from the Alexandria database"}, "ground_state": {"method": "r²SCAN", "program": "dft", "energy_above_hull_meV_per_atom": 2, "magnetic_order": "antiferromagnetic"}, "notes_on_the_results": {"notes": ["By Löwdin's projections, Ag1's d orbitals hold 9.46 electrons, and dxy + dx²−y² − (dxz + dyz)/2 − dz² is −0.46, with z along the axis of Vzz; Ag2's d orbitals hold 9.66 electrons, and dxy + dx²−y² − (dxz + dyz)/2 − dz² is +0.19, with z along the axis of Vzz; Ag3's d orbitals hold 9.91 electrons, and dxy + dx²−y² − (dxz + dyz)/2 − dz² is +0.01, with z along the axis of Vzz. These counts move charge from anions to cations, so they compare only between sites with like neighbours, and to about 0.03 electron. A positive imbalance makes Vzz more positive, but uneven p orbitals, which aren't counted, often outweigh it.", "Where the asymmetry is near 1, Vzz's sign and axis say little.", "The remaining notes are on the crystal's structure and ground state.", "Without a U, the gap in r²SCAN of a compound with moments on an open d shell can be several times too narrow."]}, "run_times": {"this_property": ["r²SCAN single point with electric field gradients (24 atoms, 320 k-points, spin-polarised): 85 s on 16 vCPUs (AMD EPYC).", "r²SCAN single point (24 atoms, 320 k-points, spin-polarised): 2.0 min on 16 vCPUs (AMD EPYC).", "Together these used 55 vCPU-minutes."]}}